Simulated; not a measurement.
{"formula": "SiC", "space_group": "F-43m", "property": "point defect", "of": {"defect": "interstitial Ru"}, "method": {"name": "HSE06 supercell at one k-point, with the atoms relaxed from where r²SCAN left them after a search in PBEsol, and corrected for its size, with r²SCAN's changes of energy in a larger supercell of 144 atoms", "program": "VASP 6.6.1, with our DFT code for the band gap and the permittivities, and pydefect 0.10.1 for the correction", "known_error": "Twelve levels of V to Ni in five semiconductors, none an oxide or halide, lay 0.2 eV too near the valence band on average and up to 0.75; those tests had no larger supercell, no relaxation in the hybrid and no 4d or 5d guest. This method failed a later check on impurities of many sorts, though it would have passed without the cases in Ge. It missed 11 of 52 measured levels, and we allowed at most a fifth. With each missed one put at a band edge, it was off by 17% of the gap on average, and a guess of mid-gap by 24%. That leaves out 54 more, which it hadn't settled or hadn't been run for. Of the 33 in hosts other than Ge it missed 2, and was off by 9%, against that guess's 24%."}, "notes": ["Where Ru has a partly filled d or f shell, its levels are less sure, since its starting structures and spins come from semilocal functionals, and a hybrid too can misplace such a shell.", "Each charge's spin was chosen at a k-point that splits degenerate levels, and in PBEsol unless another came close there, so a higher one may be the true one. Only its likeliest places were calculated, so a lower one may have been missed. Only the nearest neighbours are listed, so longer bonds may be left out.", "The remaining notes are on the crystal's structure and ground state.", "The gap in r²SCAN is typically 20 to 30% too narrow, by our tests."], "caution": "Some of these results are doubtful; see the notes after them.", "values": {"host_band_gap_eV": 2.23, "stable_charges": null, "transition_levels": [{"charges": "+2/+1", "above_valence_band_eV": null, "below_conduction_band_eV": null}]}, "structure": {"cell": {"a": 4.356}, "sites": [["Si", "4a", 0, 0, 0], ["C", "4c", 0.25, 0.25, 0.25]], "relaxed_in": "r²SCAN", "starting_structure": "a measured one from the Crystallography Open Database"}, "ground_state": {"method": "r²SCAN", "program": "our DFT code", "energy_above_hull_meV_per_atom": 0, "magnetic_order": "none"}, "notes_on_the_results": {"notes": ["Charges from +4 to −2 were calculated, in a supercell of 72 atoms whose images lie 9.7 Å apart. There, at one mean-value k-point, away from Γ, VASP relaxed 27 defect structures with PBEsol, and then, with r²SCAN, the best at each charge that the defect held. A relaxation stops, often at its first step in the second functional, once it is predicted to gain under 4 meV more in the first or 8 meV in the second, and that gain is counted. One that runs out of steps may have up to 50 meV left. The size correction (after Kumagai and Oba) uses a static permittivity of 9.8.", "VASP then relaxed the perfect cell and seven of the defect's structures in HSE06, on the same lattice. The perfect cell's atoms hardly moved. The valence-band top is the perfect cell's highest level, moved by r²SCAN's step from its k-point to the true top, and the gap of 2.2 eV is HSE06's by our DFT code.", "A carrier is widely spread in the hybrid. In so small a cell its exchange with itself and the size correction then make its level too deep, so that isn't settled.", "A charge of −1 isn't counted, since its last carriers may belong to the host, and stay near the defect only in so small a cell. But it may be a real state of the defect.", "With r²SCAN, VASP also relaxed the states that are stable or nearly so in a larger supercell, of 144 atoms whose images lie 12.7 Å apart, and corrected them likewise. That changed their energies by −0.11 eV at +2, −0.09 eV at +1, −0.18 eV at 0, −0.06 eV at −1 and −0.05 eV at −2. HSE06 wasn't run in that cell, and its energies at those charges are given the same changes.", "As the Fermi level rises through the gap, the defect's charge seems to go from +2 to +1, then −1. (+2/+1) isn't settled, and came out 1.91 eV above the valence-band top and 0.32 eV below the conduction-band bottom. (+1/−1) isn't settled, and came out 2.19 eV above the valence-band top and 0.04 eV below the conduction-band bottom. It takes more than one electron at once, but there the charge 0 lies 0.04 eV higher, so near that a negative U isn't shown.", "Counting from the valence-band top, the study from r²SCAN's energies, in the same gap, has (+2/+1) at 1.99 eV; (+1/0) not settled; (0/−1) not settled. Not all of that study's levels are settled.", "At a charge of +2, it has 4 Si at 2.15 Å and 6 C at 2.20 Å. At a charge of +1, with one unpaired electron, it has 4 Si at 2.15 Å and 6 C at 2.20 Å. At a charge of −1, with one unpaired electron and 56% of the atoms' spin on one Ru, it has 4 C at 2.03 to 2.16 Å and 6 Si at 2.22 to 2.39 Å.", "The defect's own relaxation in HSE06 gained 0.03 eV at +4, 0.02 eV at +3, 0.01 eV at +2, 0.01 eV at +1, 0.01 eV at 0, 0.03 eV at −1 and 0.02 eV at −2. At a charge of +1 a carrier has a wide orbital, which in so small a cell gains up to 0.18 eV too much by exchange with itself, so it may be bound that much less.", "The following capture's numbers are only for information, and aren't settled, since its level isn't. At a charge of +1 the defect can capture a hole from the valence-band top, which frees 1.91 eV. The atoms then move, by 0.3 amu^½ Å in mass-weighted distance, and give 0.14 eV to phonons, so the emission peaks at 1.77 eV. Of that relaxation, 0.09 eV is the correction for the cell's size, mostly for the ions' polarisation beyond it. The motion and its forces are only those within the cell. They relax too little within the cell for the phonons' energy to be told from noise, but by a classical estimate the band is 0.20 eV wide at half its height at 300 K. As it came, that energy is 77 meV, for a Huang–Rhys factor of 1.8, which is only for information. The two states' parabolas cross 5.7 eV up, which is the classical barrier to capture without light. Any error in HSE06's gap passes into these energies.", "This defect has settled charges or levels only in r²SCAN, so no other functional confirms them.", "Across a series of dopants between the atoms in this crystal, r²SCAN, HSE06 and DD-RSH-CAM agree on the trend of the levels that all three give as values. Among 9 dopants, 35 pairs of those levels have the same charges and lie at least 5% of the gap apart in some functional, and all three put 35 of these pairs in the same order. That leaves out any level that one of them doesn't settle, on which they may agree less. On whether a dopant can turn positive, negative, both or neither anywhere in the gap, they agree for 9 of the 9 whose stable charges all three give."]}, "run_times": {"this_property": ["Our DFT code, r²SCAN single point (2 atoms, 432 k-points): 3 s on 4 vCPUs (AMD EPYC).", "Our DFT code, HSE06 single point with band energies (2 atoms, 432 k-points, bands at 1 k-point): 4 s on 16 vCPUs (AMD EPYC).", "Our DFT code, r²SCAN single point with band energies (2 atoms, 10×10×10 k-mesh, bands at 4 k-points): 3 s on 4 vCPUs (AMD EPYC).", "Our DFT code, r²SCAN DFPT Γ-point phonons, permittivity and Born charges with their ground state (2 atoms, 432 k-points, further k-points of its own for the field's response): 5 s on 4 vCPUs (AMD EPYC).", "pydefect, finite-size charge corrections, 41 runs: 2 to 3 s each on 4 vCPUs, summing to 1.8 min.", "Its runs, timed or not, include those on the perfect crystal, and the semilocal search for the defect's structures."]}}